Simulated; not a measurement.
{"formula": "V3S", "space_group": "I-42m", "property": "Bader charges", "method": {"name": "r²SCAN, with Bader's analysis of the density", "program": "our DFT code", "known_error": "In our tests on over 100 crystals, our DFT code's and VASP's mean charges of an element differed by 0.01 e in the median, and by about 0.3 e at most, in perchlorates, where our DFT code's match a calculation with all the electrons."}, "notes": ["Sites are numbered by element in the order of the structure's list, and are given only where an element's atoms differ by 0.05 e or more.", "A Bader charge is not an oxidation state: in a salt it's usually smaller, and in an alloy it also counts how the atoms share the space.", "Our own script averages the atoms' charges, and gives any maximum of the density on a bond between two like atoms of a non-metal or metalloid to those atoms.", "Electrons between the atoms, as in an electride, count as an atom's unless the density has a maximum there.", "The remaining notes are on the crystal's structure and ground state.", "A real form can lie above another if it is made at high pressure or temperature. DFT can also misrank two forms, as r²SCAN puts rutile above anatase, and hcp Co above bcc."], "structure": {"cell": {"a": 9.399, "c": 4.523}, "sites": [["V", "8f", 0.3578, 0, 0], ["V", "8i", 0.0914, 0.0914, 0.2382], ["V", "8i", 0.2002, 0.2002, 0.7402], ["S", "8g", 0.2882, 0, 0.5]], "relaxed_in": "r²SCAN", "starting_structure": "a measured one from the Crystallography Open Database"}, "values": {"mean_charges_e": {"V": 0.57, "S": -1.7}, "charges_of_unlike_sites_e": {"V1": 0.74, "V2": 0.47, "V3": 0.49}, "mean_basin_volumes_Å3": {"V": 11.3, "S": 15.9}}, "ground_state": {"method": "r²SCAN", "program": "our DFT code", "energy_above_hull_meV_per_atom": 43, "magnetic_order": "none"}, "notes_on_the_results": {"notes": ["The remaining notes are on the crystal's structure and ground state.", "Another structure of this formula, one from the Materials Project in space group P4_2/nbc, lies 12 meV per atom below the crystal."]}, "run_times": {"this_property": ["Our DFT code, r²SCAN single point with Bader charges (16 atoms, 648 k-points): 17 s on 16 vCPUs (AMD EPYC)."]}}